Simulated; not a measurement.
{"formula": "TiN", "space_group": "Fm-3m", "property": "relaxed structure and ground state", "method": {"name": "SCAN", "program": "VASP 6.6.1", "in_general": "The crystal is relaxed with density functional theory in VASP, a plane-wave PAW code, using SCAN, a meta-GGA functional, with spin. DFT starts from a learned potential's guess (PET-MAD or PET-OMat) where that lies near the starting structure, and from the starting structure too where the guess goes far. A few collinear magnetic orders are tried wherever a moment survives, and the relaxation keeps the starting symmetry unless such an order lowers it. All this is at 0 K, for perfectly ordered crystals, without zero-point energy, spin–orbit coupling, a Hubbard U or long-range dispersion forces. VASP gives the energies, forces and stresses, and our own optimiser moves the atoms and the cell, with the stress corrected for the finite cutoff."}, "structure": {"cell": {"a": 4.225}, "sites": [["Ti", "4a", 0, 0, 0], ["N", "4b", 0.5, 0.5, 0.5]], "relaxed_in": "SCAN", "starting_structure": "a measured one from the Crystallography Open Database", "before_relaxation": {"space_group": "Fm-3m", "cell": {"a": 4.238}, "sites": [["Ti", "4a", 0, 0, 0], ["N", "4b", 0.5, 0.5, 0.5]]}}, "values": {"volume_Å3_per_atom": 9.42, "density_g_per_cm3": 5.45, "formation_energy_eV_per_atom": -1.964, "band_gap_eV": 0.0, "magnetic_order": "none"}, "measured": ["Measured at an unlisted temperature: a = 4.238 Å (Acta Chemica Scandinavica, 1954; COD 1100036). The relaxed volume is 0.9% smaller."], "notes_on_the_results": {"notes": ["Relaxed TiN: space group Fm-3m, 2 atoms in the primitive cell, 9.42 Å³ per atom, 5.45 g/cm³", "Neighbours: Ti has 6 N at 2.11 Å and 12 Ti at 2.99 Å [TiN₆ octahedron]. N has 6 Ti at 2.11 Å.", "Formation energy: −1.964 eV per atom, from ω-Ti (space group P6/mmm, ferrimagnetic in SCAN, unlike the real metal; SCAN puts this form 27 meV per atom lower than hcp Ti) and N₂ molecules.", "Magnetism: no moments. No lower state came from starting with parallel spins.", "Band gap (SCAN): none, so it is a metal. The density of states at the Fermi level, averaged over about 0.1 eV, is 0.40 per eV per atom."]}, "run_times": {"this_calculation": ["VASP, SCAN single point, 3 runs (2 atoms, light settings): from 28 s (6×6×6 k-mesh, spin-polarised) to 47 s (13×13×13 k-mesh, spin-polarised) on 4 vCPUs (AMD EPYC), summing to 1.7 min.", "The learned potential PET-OMat, finite-difference Hessian to precondition DFT's relaxation, 2 runs (2 atoms): 7 to 8 s each on 4 vCPUs (Intel Xeon).", "VASP, SCAN relaxation, 2 runs (2 atoms, 3 steps): 1.8 min (13×13×13 k-mesh) and 1.9 min (18×18×18 k-mesh) on 4 vCPUs (AMD EPYC).", "VASP, SCAN single point with band energies (2 atoms, 13×13×13 k-mesh, bands at 182 k-points): 85 s on 4 vCPUs (AMD EPYC).", "Together these used 28 vCPU-minutes."]}}